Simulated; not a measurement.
{"formula": "Nd2Co15Ga2", "space_group": "R-3m", "property": "magnetic ground state among collinear orders", "method": {"name": "r²SCAN", "program": "our DFT code", "known_error": "On metals of V to Ni other than oxides and halides in our tests, it told rightly whether a magnet has a net moment or is an antiferromagnet in 82 of 96, made strong magnets' net moments 14% too large on average, and gave moments to 13 of 22 that have no magnetic order. Its competing phases and elements may have used any of our builds. Put on one zero, their energies agreed within 0.13 meV per atom in nine of ten, but about one magnetic run in fifty ended in another state."}, "notes": ["The moments are spins alone, and a site's is that within a sphere whose radius is about 0.4 of its atom's shortest bond.", "A label such as Co1 counts that element's sites, in the structure's order.", "Moments that are too large can reverse the polarisation's sign, as they do in iron.", "Nd is calculated as trivalent, with its 4f electrons held in the core, so their moment and levels are left out. Its PAW file is pslibrary's, regenerated with an added f projector that was set by agreement with VASP.", "r²SCAN puts the magnetic metals Cr, Fe and Co too low in energy beside many of their compounds, so one that has been made can seem unstable, most of all where that element is among its competing phases.", "In our tests r²SCAN made most magnetic metals' net moments too large, a few by over half. A weak moment can be several times too large, and even a large one may not be real."], "caution": "Some of these results are doubtful; see the notes after them.", "structure": {"cell": {"a": 8.408, "c": 12.302}, "sites": [["Nd", "6c", 0, 0, 0.3516], ["Co", "9d", 0.5, 0, 0.5], ["Co", "18f", 0.2833, 0, 0], ["Co", "18h", 0.1671, 0.8329, 0.1825], ["Ga", "6c", 0, 0, 0.1045]], "relaxed_in": "r²SCAN", "starting_structure": "a calculated one from the Materials Project"}, "values": {"magnetic_order_without_4f_moments": "ferromagnetic", "kind_of_order_is_decided_in_this_method": true, "net_moment_without_4f_moments_μB_per_formula_unit": 23.85, "magnetisation_without_4f_moments_T": 1.11, "site_moments_without_4f_moments_μB": {"Nd": -0.22, "Co1": 1.8, "Co2": 1.85, "Co3": 1.77, "Ga": -0.04}, "spin_polarisation_at_fermi_level_percent_without_4f_moments": -51, "list_of_orders": [{"order": "parallel spins", "energy_meV_per_magnetic_atom": 0}, {"order": "spins opposed in none of the Co2–Co2 pairs at 2.38 Å, half of the Co1–Co2 pairs at 2.40 Å and none of the Co1–Co3 pairs at 2.44 Å", "energy_meV_per_magnetic_atom": 137}, {"order": "spins opposed in none of the Co2–Co2 pairs at 2.38 Å, none of the Co1–Co2 pairs at 2.40 Å and all of the Co1–Co3 pairs at 2.44 Å", "energy_meV_per_magnetic_atom": 172}, {"order": "spins opposed in all of the Co2–Co2 pairs at 2.38 Å, half of the Co1–Co2 pairs at 2.40 Å and none of the Co1–Co3 pairs at 2.44 Å", "energy_meV_per_magnetic_atom": 190}]}, "ground_state": {"method": "r²SCAN", "program": "our DFT code", "energy_above_hull_meV_per_atom": 105}, "notes_on_the_results": {"notes": ["By their coarse meshes of k-points, the list's energies can be several meV off.", "The polarisation is averaged over about 0.1 eV, and is negative since it favours the minority spin.", "This is the lowest state found from 11 collinear starts. The list's distances and energies, per Co, are from rougher runs with fewer k-points, on the structure relaxed from parallel spins. With the two compared states relaxed and with the full k-points, the best other state lies 122 meV per Co higher. The list leaves out further states, from +205 up."]}}